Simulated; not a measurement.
{"formula": "CuGa3As2Te2", "space_group": "P-4m2", "property": "point defect", "of": {"defect": "Cu on Ga's site", "site": ["Ga", "1d", 0, 0, 0.5]}, "method": {"name": "r²SCAN+rVV10 supercell at one k-point, searched from several starting structures in PBEsol, corrected for its size, and set against HSE06's band edges", "program": "VASP 6.6.1, with our DFT code for the band edges and the permittivity, and pydefect 0.10.1 for the correction", "known_error": "This sort of defect wasn't checked systematically, but donors' levels deeper than 0.1 eV were 0.4 eV from measured ones on average, and anion vacancies' 0.6 eV; formation energies were 0.5 eV off for Schottky and Frenkel pairs, nearly all in halides, and a like calculation of neutral oxygen vacancies was 0.8 eV off."}, "notes": ["Charges from 0 to −4 were calculated, in a supercell of 64 atoms whose images lie 11.6 Å apart. There, at one mean-value k-point, away from Γ, VASP relaxed 16 defect structures with PBEsol, and then, with r²SCAN+rVV10, the best at each charge that the defect held. A relaxation stops, often at its first step in the second functional, once it is predicted to gain under 4 meV more in the first or 8 meV in the second, and that gain is counted. One that runs out of steps may have up to 50 meV left. The size correction (after Kumagai and Oba) uses a static permittivity of 12.3 to 12.5 by axis, from our DFT code's perturbation theory with r²SCAN. That functional gives this crystal a direct gap of only 0.42 eV, so the permittivity is a rough one, from a coarse k-mesh that avoids the points of high symmetry. Of two sites it is on the one that is lowest at a charge of −2, by 0.10 eV in PBEsol. Its other charges were started only there, and on another site its levels may differ.", "Only the nearest neighbours are listed, so longer bonds may be left out.", "The remaining notes are on the crystal's structure and ground state.", "r²SCAN+rVV10 puts Cu's and Ag's filled d levels too high, so such a compound's gap is typically 0.6 to 1.1 eV too narrow, and can close.", "With spin–orbit coupling a gap in r²SCAN+rVV10 is usually too narrow, so it needn't be nearer the real one than the gap without."], "caution": "Some of these results are doubtful; see the notes after them.", "structure": {"cell": {"a": 4.098, "c": 11.733}, "sites": [["Cu", "1a", 0, 0, 0], ["Ga", "1d", 0, 0, 0.5], ["Ga", "2f", 0.5, 0.5, 0.2653], ["As", "2g", 0, 0.5, 0.3822], ["Te", "2g", 0, 0.5, 0.8742]], "relaxed_in": "r²SCAN+rVV10", "starting_structure": "a calculated one, made by putting other elements into a structure from the Materials Project or the Crystallography Open Database and relaxing it with the learned potential PET-OMat"}, "values": {"host_band_gap_eV": 0.93, "stable_charges": [0, -1, -2], "further_charges_may_be_stable": true, "transition_levels": [{"charges": "0/-1", "above_valence_band_eV": 0.04, "below_conduction_band_eV": 0.9, "kind": "shallow acceptor"}, {"charges": "-1/-2", "above_valence_band_eV": 0.14, "below_conduction_band_eV": 0.79, "kind": "shallow acceptor"}], "formation_energy_with_fermi_level_at_valence_band_top_eV": {"0": 0.85, "-1": 0.88, "-2": 1.02}, "formation_energy_with_fermi_level_in_mid_gap_eV": 0.09, "growth_for_these_energies": {"favours_the_defect": "most", "chemical_potentials_from_elements_at_0_K_eV": {"Cu": 0.0, "Ga": -0.88}, "in_equilibrium_with": ["the phases into which the crystal would decompose, in its place", "elemental As", "elemental Cu", "solid GaAs from the Materials Project"]}, "opposite_growth": {"chemical_potentials_from_elements_at_0_K_eV": {"Cu": -0.02, "Ga": -0.4}, "in_equilibrium_with": ["the phases into which the crystal would decompose, in its place", "solid CuGaTe₂ from the Materials Project", "solid GaTe from the Materials Project"], "adds_to_formation_energy_eV": 0.5}}, "ground_state": {"method": "r²SCAN+rVV10", "program": "our DFT code", "energy_above_hull_meV_per_atom": 16, "magnetic_order": "none"}, "notes_on_the_results": {"notes": ["Aligned by the mean electrostatic potential, HSE06's valence-band top lies 0.34 eV below r²SCAN+rVV10's, and its conduction-band bottom 0.20 eV above r²SCAN+rVV10's, whose gap is 0.40 eV with the supercell's settings. These values leave out spin–orbit coupling, which narrows the ground state's gap by 0.12 eV. Unless it is said below, a deep level stays put while those edges move, so its depth changes by that edge's shift.", "The level (0/−1) is shallow: no deeper state of its hole was found by a search that began in PBEsol, and a hydrogen-like model with a calculated band mass of 0.4 free-electron masses binds it by roughly 0.035 eV. The level (−1/−2) is shallow: no deeper state of its hole was found by a search that began in PBEsol, and a hydrogen-like model with a calculated band mass of 0.4 free-electron masses binds it by roughly 0.14 eV.", "At a charge of −2, it has 4 As at 2.37 Å, where Ga had 4 As at 2.47 Å.", "These energies put the crystal 16 meV per atom above its competing phases of other formulas, which is within the functional's error, so it is taken as level with them, which narrows the chemical potentials' range or fixes them.", "Where Cu has a partly filled d or f shell, its levels are less sure, since r²SCAN misplaces such a shell. No run was made at a positive charge, since the search stops where PBEsol shows no level of the defect's own for more holes, so such a state isn't ruled out.", "With the Fermi level less than 0.42 eV below the conduction-band bottom its energy is below zero, so it would form until it had pushed the Fermi level back."]}, "run_times": {"this_property": ["Our DFT code, r²SCAN single point, 2 runs (8 atoms): 11 s (50 k-points) and 14 s (196 k-points) on 4 vCPUs (AMD EPYC).", "Our DFT code, r²SCAN single point with band energies, 3 runs (8 atoms): from 11 s (147 k-points, bands at 4 k-points) to 30 s (128 k-points, bands at 85 k-points) on 4 vCPUs (AMD EPYC), summing to 54 s.", "Our DFT code, HSE06 single point with band energies (8 atoms, 147 k-points, bands at 3 k-points): 2.0 min on 16 vCPUs (AMD EPYC).", "Our DFT code, HSE06 single point (8 atoms, 147 k-points): 60 s on 16 vCPUs (AMD EPYC).", "Our DFT code, r²SCAN DFPT permittivity and Born charges with their ground state (8 atoms, 50 k-points): 6.3 min on 4 vCPUs (AMD EPYC).", "Our DFT code, r²SCAN DFPT Γ-point phonons with their ground state (8 atoms, 50 k-points): 22 min on 4 vCPUs (AMD EPYC).", "pydefect, finite-size charge corrections, 14 runs: 2 to 3 s each on 4 vCPUs, summing to 31 s.", "Its runs, timed or not, include those on the perfect crystal, and any on an element, but not those behind its hull of competing phases."]}}